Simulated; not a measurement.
{"formula": "Rb2SrCd2O4", "space_group": "C2/m", "property": "refractive index and optical absorption", "method": {"name": "r²SCAN by independent particles, moved to HSE06's gap, without excitons, local fields, phonons or spin–orbit coupling", "program": "dft", "known_error": "In our tests on 54 crystals with direct gaps over 1.2 eV, it missed the refractive index measured below the gap by 3% on average, while Abbe numbers were about a quarter too high, and absorption near the edge was often only half the measured."}, "notes": ["The onsets share the error of HSE06's gap. In our tests on 31 oxides and halides of Zn, Cd, Ga, In, Ge, Sn or Sb, HSE06's gap was nearly always narrower than the measured one, by 0.55 eV on average.", "The remaining notes are on the crystal's structure and ground state.", "The gap of an oxide of Zn, Cd, In or tetravalent Sn in r²SCAN is often half the real one."], "values": {"refractive_index_at_long_wavelengths": 1.86, "electronic_permittivity": 3.45, "refractive_index_at_589_nm": 1.93, "refractive_index_at_589_nm_by_polarisation": {"at 20° from a": 1.85, "along b": 1.87, "at 59° from c": 2.06}, "birefringence_at_long_wavelengths": 0.186, "birefringence_at_589_nm": 0.216, "abbe_number": null, "onset_of_direct_absorption_at_1_per_μm_eV": 2.76, "onset_above_band_gap_eV": 0.09, "onset_of_direct_absorption_at_10_per_μm_eV": 3.78, "direct_absorption_at_589_nm_per_μm": 0, "efficiency_of_an_ideal_solar_cell_0.5_μm_thick_by_direct_absorption_percent": 7.6}, "structure": {"cell": {"a": 13.118, "b": 3.797, "c": 9.3, "beta": 129.26}, "sites": [["Rb", "4i", 0.1758, 0, 0.7821], ["Sr", "2a", 0, 0, 0], ["Cd", "4i", 0.3697, 0, 0.6289], ["O", "4i", 0.2184, 0, 0.3334], ["O", "4i", 0.4387, 0, 0.118]], "relaxed_in": "r²SCAN", "starting_structure": "a calculated one from the Alexandria database"}, "ground_state": {"method": "r²SCAN", "program": "dft", "energy_above_hull_meV_per_atom": 0, "magnetic_order": "none"}, "notes_on_the_results": {"notes": ["Every transition is moved up by 0.92 eV, which makes the least direct gap 2.68 eV, as in HSE06. That is also its band gap, to within 0.02 eV.", "The transition across r²SCAN's least direct gap, at Γ, is weak: its Kane energy 2|p|²/m is 0.53 eV, as a mean over polarisations. The first transition at that point whose mean Kane energy is 1 eV or more lies 0.94 eV higher.", "Some polarisation reaches 1 per μm at 2.69 eV, and at 3.11 eV all of them do, a spread of 0.42 eV. The first polarisation lies at 25° from a and the last at 59° from c, 85° apart.", "Up to 10 eV, the mean ε₂, smoothed by 0.1 eV, has a peak of 3.2 at 7.6 eV.", "The mean index rises by 0.0786 from 656 to 486 nm, for an Abbe number of 11.8, which doesn't count, since the crystal absorbs at or near those wavelengths.", "Sunlight (AM1.5G) offers 4.3 mA/cm² above the band gap of 2.67 eV, of which a film 500 nm thick on a mirror, with no reflection at its front, absorbs 3.5. With only the radiative loss of a perfect absorber with that gap, a film's efficiency would be 7.6%."]}, "run_times": {"this_property": ["HSE06 single point with band energies (9 atoms, 60 k-points, bands at 5 k-points): 14 s on 16 vCPUs (AMD EPYC).", "r²SCAN single point with independent-particle optics (9 atoms, 108 k-points, 87 bands, k·p interpolation between the k-points): 26 s on 4 vCPUs (AMD EPYC).", "r²SCAN single point with independent-particle optics (9 atoms, 108 k-points, 1 k-point for the optics, 20 empty bands): 9 s on 4 vCPUs (AMD EPYC).", "Together these used 6.1 vCPU-minutes."]}}